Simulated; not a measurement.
{"formula": "GaSb", "space_group": "F-43m", "property": "sound speeds, the Debye temperature, and rough estimates of the thermal conductivity", "method": {"name": "Christoffel's equation for sound, starting from the crystal as relaxed in vdW-DF3-opt2", "program": "VASP 6.6.1", "run_in": "vdW-DF3-opt2", "by_quantity": ["Debye temperature, longitudinal speed of sound, transverse speed of sound: vdW-DF3-opt2, from the elastic constants"], "in_general": "The elastic constants, from strained cells in the ground state's own method, give the speeds and the Debye temperature. Cahill's model gives the conductivity of a glass, and Slack's formula a rough one for the crystal, with no scattering calculated and the anharmonicity guessed from Poisson's ratio. In our test on 51 measured crystals, with r²SCAN's elastic constants, Slack's was typically off by a factor of 2.6, either way. The ground state's own program gives the stresses. Our own scripts fit the elastic constants to them, and apply the published formulas."}, "structure": {"cell": {"a": 6.168}, "sites": [["Ga", "4a", 0, 0, 0], ["Sb", "4c", 0.25, 0.25, 0.25]], "relaxed_in": "vdW-DF3-opt2", "starting_structure": "a calculated one from the Materials Project"}, "values": {"longitudinal_sound_speed_of_a_polycrystal_in_km/s": 3.98, "shear_sound_speed_of_a_polycrystal_in_km/s": 2.32, "Debye_mean_of_the_sound_speeds_in_km/s": 2.55, "highest_sound_speed_in_any_direction_in_km/s": 4.22, "lowest_sound_speed_in_any_direction_in_km/s": 1.93, "acoustic_impedance_of_a_polycrystal_in_MRayl": 21.6, "Debye_temperature_from_the_elastic_constants_in_K": 246, "least_lattice_thermal_conductivity_at_300_K_by_Cahill's_model_in_W/(m_K)": 0.48, "lattice_thermal_conductivity_at_300_K_by_Slack's_formula_in_W/(m_K)": null}, "notes_on_the_results": {"notes": ["Sound, from the elastic constants by VASP's vdW-DF3-opt2: in a polycrystal 3.98 km/s lengthwise and 2.32 in shear, from a bulk modulus of 47.0 GPa, a shear modulus of 29.1 GPa and a density of 5.42 g/cm³. Its acoustic impedance is 21.6 MRayl.", "The three waves' speeds in km/s are 3.69, 2.62 and 2.62 along a. Over all directions they range from 1.93 to 4.22.", "Debye temperature: 246 K, from a mean speed of 2.55 km/s, which is over the single crystal's directions and weights the slowest waves most.", "Cahill's model gives 0.48 W/(m K) at 300 K for the conductivity that its lattice would have as a glass, which is roughly the least that it could have.", "In vdW-DF3-opt2 it is a metal, whose electrons carry and scatter heat, so Slack's estimate is left out."]}, "run_times": {"this_calculation": ["The learned potential PET-OMat, finite-difference Hessian to precondition DFT's relaxation, 2 runs (2 atoms): 9 to 10 s each on 4 vCPUs (AMD EPYC).", "VASP, vdW-DF3-opt2 relaxation in a fixed cell for the elastic constants, 2 runs (2 atoms, 19×19×19 k-mesh, 3 steps): 3.5 to 6.0 min each on 16 vCPUs (AMD EPYC).", "Together these used 2.6 vCPU-hours."]}}